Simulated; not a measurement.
{"series": "Loss of Cl from MoClₙ(NMe2)₅₋ₙ as a radical, in the gas", "what_changes": "the number of Cl ligands, n", "about": "These values are gathered from the members' own records, and the series may have further members that aren't given here. A pair of members is compared in the methods that have both. The methods disagree on it if two put it in opposite orders, each by more than any stated margin, and it's otherwise too close to tell if one is within that margin. Signs are counted likewise. A percentage is null where the mean size is within the margin. Agreement between methods doesn't show that they're right.", "quantities": [{"quantity": "the reaction's enthalpy at 298 K, in kJ/mol", "methods_and_checks": ["Single points, in Gaussian bases, on PBE0-D3(BJ) structures, with shared vibrational and spin–orbit terms. CCSD(T) is in a triple-zeta basis, with MP2's correction to quadruple zeta. A member may never have been made. The check that follows covers only the members that are marked as within it. On 30 measured transition metals' bond enthalpies (nearly all to F, Cl or methyl, and none of them to Zr or Hf), ωB97M-V is off by a mean of 18 kJ/mol (4.8%), and passes the marks that were set beforehand."], "members": [{"member": "MoCl(NMe2)4", "note": "It's within the check. Without the double hybrid the functionals' values of the reaction energy still span 47 kJ/mol, and no CCSD(T) decides between them.", "ωB97M-V": 278.8, "PBE0-D3(BJ)": 294.2, "r²SCAN-D4": 325.4, "ωB97M(2)": 292.0}, {"member": "MoCl3(NMe2)2", "note": "It's within the check. The methods disagree on the spin of MoCl2(NMe2)2: the triplet is lower in PBE0-D3(BJ) and r²SCAN-D4. Every value is for the singlet. Its own record has more doubts.", "ωB97M-V": 262.2, "PBE0-D3(BJ)": 284.8, "r²SCAN-D4": 315.2, "ωB97M(2)": 275.2, "CCSD(T)": 275.7}, {"member": "MoCl4(NMe2)", "note": "It's within the check.", "ωB97M-V": 212.3, "PBE0-D3(BJ)": 227.9, "r²SCAN-D4": 252.3, "ωB97M(2)": 234.9, "CCSD(T)": 225.5}, {"member": "MoCl5", "note": "It's within the check.", "ωB97M-V": 165.0, "PBE0-D3(BJ)": 181.7, "r²SCAN-D4": 204.3, "ωB97M(2)": 185.4, "CCSD(T)": 174.6}], "agreement": {"margin": 4.0, "all methods": {"on_each_member's_sign": {"agree": 4, "disagree": 0}, "on_each_pair's_order": {"agree": 6, "disagree": 0}}, "PBE0-D3(BJ) against ωB97M-V": {"on_each_member's_sign": {"agree": 4, "disagree": 0}, "on_each_pair's_order": {"agree": 6, "disagree": 0}, "mean_difference": 17.6, "mean_absolute_difference_as_percent_of_the_mean_size": 7.7, "mean_absolute_difference_in_changes_between_members_as_percent_of_their_mean_size": 5.8}, "r²SCAN-D4 against ωB97M-V": {"on_each_member's_sign": {"agree": 4, "disagree": 0}, "on_each_pair's_order": {"agree": 6, "disagree": 0}, "mean_difference": 44.7, "mean_absolute_difference_as_percent_of_the_mean_size": 19.5, "mean_absolute_difference_in_changes_between_members_as_percent_of_their_mean_size": 12.2}, "ωB97M(2) against ωB97M-V": {"on_each_member's_sign": {"agree": 4, "disagree": 0}, "on_each_pair's_order": {"agree": 6, "disagree": 0}, "mean_difference": 17.3, "mean_absolute_difference_as_percent_of_the_mean_size": 7.5, "mean_absolute_difference_in_changes_between_members_as_percent_of_their_mean_size": 9.2}, "CCSD(T) against ωB97M-V": {"on_each_member's_sign": {"agree": 3, "disagree": 0}, "on_each_pair's_order": {"agree": 3, "disagree": 0}, "mean_difference": 12.1, "mean_absolute_difference_as_percent_of_the_mean_size": 5.7, "mean_absolute_difference_in_changes_between_members_as_percent_of_their_mean_size": 4.0}}}, {"quantity": "the length of the bond that breaks, in Å", "methods_and_checks": ["Relaxed in PBE0-D3(BJ), in the DFT code. On 33 measured gas-phase bond lengths, PBE0-D3(BJ) is off by a mean of 0.009 Å (0.5%), and passes the marks that were set beforehand."], "members": [{"member": "MoCl(NMe2)4", "PBE0-D3(BJ)": 2.481}, {"member": "MoCl3(NMe2)2", "PBE0-D3(BJ)": 2.357}, {"member": "MoCl4(NMe2)", "PBE0-D3(BJ)": 2.306}, {"member": "MoCl5", "PBE0-D3(BJ)": 2.291}]}]}